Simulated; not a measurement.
{"material": "amorphous La₀.₉Be₀.₁O₀.₈₈N₀.₃₈ on GaN", "family": "amorphous insulators on GaN and silicon carbide", "design": {"channel": "GaN", "host": "La", "guest": "Be", "share": 0.1, "nitrogen": 0.3}, "what": "one periodic stack of amorphous La₀.₉Be₀.₁O₀.₈₈N₀.₃₈ and GaN(0001), with two interfaces", "formula": "Be5Ga120La42H18N140O47", "method": "Quenched from the melt with the learned potential PET-MAD, and partly relaxed in r²SCAN with the channel's inner planes held. The barriers use this stack's line-up, HSE06 edges for the channel, and dielectric-dependent PBE0 edges for the vibrating glass. The channel is two mirrored halves, whose backs are capped with hydrogen and face each other across a gap.", "check_against_measurements": {"summary": "Barriers for holes were compared with 18 photoemission values from three groups, mostly of simple oxides on GaN. A change of insulator within one group's values was 0.63 eV off, against 1.03 eV for predicting no change, but among the metal oxides alone it was hardly better than predicting no change. Barriers for electrons failed the same check (1.6 eV off, no better than no change), and oxynitrides, the interface's own dipole and the other properties are unchecked.", "properties": {"barrier for holes": {"bar": "missed, with an error in a change of 0.63 eV, where 0.5 was allowed and predicting no change gives 1.03", "least_change_taken_as_resolved": "0.65 eV"}}, "failed": {"barrier for electrons": "an error in a change of 1.63 eV, against a bar of 0.50 and 1.60 for predicting no change"}}, "known_limit": "Against 12 measured cases on GaN and SiC, ten of this method's conduction edges were within about 0.8 eV, as often high as low. MgO's was about 3 eV too low, and that of an oxide of Al and Ti 1.5 eV too high. So a change in the barrier for electrons between insulators was no better than predicting none.", "caveats": ["By our own rule, a cell is partly crystallised if its cations' strongest Bragg peak is over half a perfect crystal's. Glassy ones have 0.15 to 0.4 of it, and some lie between.", "The hybrid's gaps of these glasses can miss those of real films by about 2 eV either way. Silica's is 9.9 eV against a measured 8.9 (Afanas'ev and Stesmans, 2000), and MgO's barriers on GaN are 2.3 eV for holes and 0.1 for electrons, against a measured 1.2 and 2.8 (Supardan and colleagues, 2019)."], "against_photoemission": "This very pair wasn't compared. In the check's La₂O₃ on GaN, the barrier for holes is 0.97 eV below one group's measured value. Nitrogen moves the valence edge, and this design may miss by another amount.", "quench_ps": 13.8, "partly_crystallised": false, "strongest_bragg_peak_of_the_cations": 0.329, "barriers_ev": {"electrons": 0.826, "holes": -0.818}, "r2scan_gap_at_one_k_point_ev": 1.19, "largest_force_left_ev_angstrom": 0.193, "structure_from_learned_potential": {"lattice_angstrom": [[9.567, 5.524, 0.0], [-9.567, 5.524, 0.0], [0.0, 0.0, 50.295]], "sites_fractional": [["Ga", 0.9955, 0.4928, 0.5593], ["Ga", 0.1829, 0.8328, 0.5559], ["Ga", 0.0041, 0.9985, 0.5517], ["Ga", 0.1663, 0.3255, 0.5634], ["Ga", 0.3284, 0.6848, 0.5585], ["Ga", 0.3505, 0.1749, 0.5577], ["Ga", 0.4971, 0.5068, 0.5507], ["Ga", 0.6634, 0.835, 0.5588], ["Ga", 0.4797, 0.9859, 0.5568], ["Ga", 0.6348, 0.3118, 0.5567], ["Ga", 0.8292, 0.655, 0.5635], ["Ga", 0.8224, 0.1687, 0.5598], ["N", 0.1546, 0.6562, 0.5432], ["N", 0.33, 0.0052, 0.5424], ["N", 0.1738, 0.1663, 0.5456], ["N", 0.3267, 0.5065, 0.5486], ["N", 0.5016, 0.8324, 0.5434], ["N", 0.4938, 0.3427, 0.5409], ["N", 0.6715, 0.6708, 0.5464], ["N", 0.8351, 0.0023, 0.5471], ["N", 0.6537, 0.1544, 0.5448], ["N", 0.8193, 0.4845, 0.5473], ["N", 0.0019, 0.8264, 0.548], ["N", 0.9992, 0.3265, 0.5472], ["Ga", 0.1647, 0.6643, 0.5053], ["Ga", 0.3334, 0.0011, 0.5047], ["Ga", 0.1701, 0.1692, 0.5062], ["Ga", 0.3296, 0.5006, 0.5067], ["Ga", 0.5001, 0.8333, 0.5055], ["Ga", 0.4999, 0.3333, 0.5036], ["Ga", 0.6699, 0.669, 0.5063], ["Ga", 0.8319, 0.001, 0.5063], ["Ga", 0.6654, 0.165, 0.5061], ["Ga", 0.8319, 0.4979, 0.5077], ["Ga", 0.0002, 0.83, 0.5064], ["Ga", 0.0002, 0.3327, 0.5077], ["N", 0.0, 0.5, 0.4935], ["N", 0.1667, 0.8333, 0.4935], ["N", 0.0, 0.0, 0.4935], ["N", 0.1667, 0.3333, 0.4935], ["N", 0.3333, 0.6667, 0.4935], ["N", 0.3333, 0.1667, 0.4935], ["N", 0.5, 0.5, 0.4935], ["N", 0.6667, 0.8333, 0.4935], ["N", 0.5, 0.0, 0.4935], ["N", 0.6667, 0.3333, 0.4935], ["N", 0.8333, 0.6667, 0.4935], ["N", 0.8333, 0.1667, 0.4935], ["Ga", 0.0, 0.5, 0.4546], ["Ga", 0.1667, 0.8333, 0.4546], ["Ga", 0.0, 0.0, 0.4546], ["Ga", 0.1667, 0.3333, 0.4546], ["Ga", 0.3333, 0.6667, 0.4546], ["Ga", 0.3333, 0.1667, 0.4546], ["Ga", 0.5, 0.5, 0.4546], ["Ga", 0.6667, 0.8333, 0.4546], ["Ga", 0.5, 0.0, 0.4546], ["Ga", 0.6667, 0.3333, 0.4546], ["Ga", 0.8333, 0.6667, 0.4546], ["Ga", 0.8333, 0.1667, 0.4546], ["N", 0.1667, 0.6667, 0.4419], ["N", 0.3333, 1.0, 0.4419], ["N", 0.1667, 0.1667, 0.4419], ["N", 0.3333, 0.5, 0.4419], ["N", 0.5, 0.8333, 0.4419], ["N", 0.5, 0.3333, 0.4419], ["N", 0.6667, 0.6667, 0.4419], ["N", 0.8333, 1.0, 0.4419], ["N", 0.6667, 0.1667, 0.4419], ["N", 0.8333, 0.5, 0.4419], ["N", 0.0, 0.8333, 0.4419], ["N", 1.0, 0.3333, 0.4419], ["Ga", 0.1667, 0.6667, 0.4029], ["Ga", 0.3333, 1.0, 0.4029], ["Ga", 0.1667, 0.1667, 0.4029], ["Ga", 0.3333, 0.5, 0.4029], ["Ga", 0.5, 0.8333, 0.4029], ["Ga", 0.5, 0.3333, 0.4029], ["Ga", 0.6667, 0.6667, 0.4029], ["Ga", 0.8333, 1.0, 0.4029], ["Ga", 0.6667, 0.1667, 0.4029], ["Ga", 0.8333, 0.5, 0.4029], ["Ga", 0.0, 0.8333, 0.4029], ["Ga", 1.0, 0.3333, 0.4029], ["N", 0.0, 0.5, 0.3902], ["N", 0.1667, 0.8333, 0.3902], ["N", 0.0, 0.0, 0.3902], ["N", 0.1667, 0.3333, 0.3902], ["N", 0.3333, 0.6667, 0.3902], ["N", 0.3333, 0.1667, 0.3902], ["N", 0.5, 0.5, 0.3902], ["N", 0.6667, 0.8333, 0.3902], ["N", 0.5, 0.0, 0.3902], ["N", 0.6667, 0.3333, 0.3902], ["N", 0.8333, 0.6667, 0.3902], ["N", 0.8333, 0.1667, 0.3902], ["Ga", 0.0, 0.5, 0.3513], ["Ga", 0.1667, 0.8333, 0.3513], ["Ga", 0.0, 0.0, 0.3513], ["Ga", 0.1667, 0.3333, 0.3513], ["Ga", 0.3333, 0.6667, 0.3513], ["Ga", 0.3333, 0.1667, 0.3513], ["Ga", 0.5, 0.5, 0.3513], ["Ga", 0.6667, 0.8333, 0.3513], ["Ga", 0.5, 0.0, 0.3513], ["Ga", 0.6667, 0.3333, 0.3513], ["Ga", 0.8333, 0.6667, 0.3513], ["Ga", 0.8333, 0.1667, 0.3513], ["N", 0.1667, 0.6667, 0.3386], ["N", 0.3333, 1.0, 0.3386], ["N", 0.1667, 0.1667, 0.3386], ["N", 0.3333, 0.5, 0.3386], ["N", 0.5, 0.8333, 0.3386], ["N", 0.5, 0.3333, 0.3386], ["N", 0.6667, 0.6667, 0.3386], ["N", 0.8333, 1.0, 0.3386], ["N", 0.6667, 0.1667, 0.3386], ["N", 0.8333, 0.5, 0.3386], ["N", 0.0, 0.8333, 0.3386], ["N", 1.0, 0.3333, 0.3386], ["H", 0.3333, 1.0, 0.3183], ["H", 0.1667, 0.1667, 0.3183], ["H", 0.3333, 0.5, 0.3183], ["H", 0.5, 0.8333, 0.3183], ["H", 0.6667, 0.6667, 0.3183], ["H", 0.6667, 0.1667, 0.3183], ["H", 0.8333, 0.5, 0.3183], ["H", 0.0, 0.8333, 0.3183], ["H", 1.0, 0.3333, 0.3183], ["Ga", 0.0005, 0.5031, 0.9989], ["Ga", 0.1701, 0.8369, 0.9984], ["Ga", 0.9948, 0.9947, 0.998], ["Ga", 0.1684, 0.3373, 0.9958], ["Ga", 0.333, 0.6698, 0.0091], ["Ga", 0.3335, 0.1669, 0.0076], ["Ga", 0.5038, 0.4991, 0.0005], ["Ga", 0.6596, 0.8256, 0.0003], ["Ga", 0.4972, 0.9958, 0.9993], ["Ga", 0.669, 0.3316, 0.996], ["Ga", 0.836, 0.6692, 0.0005], ["Ga", 0.8284, 0.1596, 0.9979], ["N", 0.1655, 0.6696, 0.0133], ["N", 0.3324, 0.9991, 0.0136], ["N", 0.1649, 0.1685, 0.0115], ["N", 0.336, 0.5007, 0.0122], ["N", 0.5009, 0.8348, 0.0148], ["N", 0.5029, 0.3332, 0.0128], ["N", 0.6673, 0.6646, 0.0135], ["N", 0.8285, 0.9954, 0.0122], ["N", 0.665, 0.1659, 0.0113], ["N", 0.8326, 0.4983, 0.0122], ["N", 0.0034, 0.8333, 0.0123], ["N", 0.9988, 0.3312, 0.0104], ["Ga", 0.1635, 0.6668, 0.0526], ["Ga", 0.3332, 0.9977, 0.0525], ["Ga", 0.1638, 0.1666, 0.0517], ["Ga", 0.3334, 0.4972, 0.0523], ["Ga", 0.5029, 0.836, 0.0533], ["Ga", 0.5033, 0.3351, 0.0523], ["Ga", 0.6675, 0.6671, 0.052], ["Ga", 0.8328, 0.0, 0.0511], ["Ga", 0.6674, 0.1677, 0.0506], ["Ga", 0.8327, 0.4993, 0.051], ["Ga", 0.0003, 0.8335, 0.0512], ["Ga", 0.9993, 0.3326, 0.0503], ["N", 0.0, 0.5, 0.0644], ["N", 0.1667, 0.8333, 0.0644], ["N", 0.0, 0.0, 0.0644], ["N", 0.1667, 0.3333, 0.0644], ["N", 0.3333, 0.6667, 0.0644], ["N", 0.3333, 0.1667, 0.0644], ["N", 0.5, 0.5, 0.0644], ["N", 0.6667, 0.8333, 0.0644], ["N", 0.5, 0.0, 0.0644], ["N", 0.6667, 0.3333, 0.0644], ["N", 0.8333, 0.6667, 0.0644], ["N", 0.8333, 0.1667, 0.0644], ["Ga", 0.0, 0.5, 0.1033], ["Ga", 0.1667, 0.8333, 0.1033], ["Ga", 0.0, 0.0, 0.1033], ["Ga", 0.1667, 0.3333, 0.1033], ["Ga", 0.3333, 0.6667, 0.1033], ["Ga", 0.3333, 0.1667, 0.1033], ["Ga", 0.5, 0.5, 0.1033], ["Ga", 0.6667, 0.8333, 0.1033], ["Ga", 0.5, 0.0, 0.1033], ["Ga", 0.6667, 0.3333, 0.1033], ["Ga", 0.8333, 0.6667, 0.1033], ["Ga", 0.8333, 0.1667, 0.1033], ["N", 0.1667, 0.6667, 0.116], ["N", 0.3333, 1.0, 0.116], ["N", 0.1667, 0.1667, 0.116], ["N", 0.3333, 0.5, 0.116], ["N", 0.5, 0.8333, 0.116], ["N", 0.5, 0.3333, 0.116], ["N", 0.6667, 0.6667, 0.116], ["N", 0.8333, 1.0, 0.116], ["N", 0.6667, 0.1667, 0.116], ["N", 0.8333, 0.5, 0.116], ["N", 0.0, 0.8333, 0.116], ["N", 1.0, 0.3333, 0.116], ["Ga", 0.1667, 0.6667, 0.1549], ["Ga", 0.3333, 1.0, 0.1549], ["Ga", 0.1667, 0.1667, 0.1549], ["Ga", 0.3333, 0.5, 0.1549], ["Ga", 0.5, 0.8333, 0.1549], ["Ga", 0.5, 0.3333, 0.1549], ["Ga", 0.6667, 0.6667, 0.1549], ["Ga", 0.8333, 1.0, 0.1549], ["Ga", 0.6667, 0.1667, 0.1549], ["Ga", 0.8333, 0.5, 0.1549], ["Ga", 0.0, 0.8333, 0.1549], ["Ga", 1.0, 0.3333, 0.1549], ["N", 0.0, 0.5, 0.1676], ["N", 0.1667, 0.8333, 0.1676], ["N", 0.0, 0.0, 0.1676], ["N", 0.1667, 0.3333, 0.1676], ["N", 0.3333, 0.6667, 0.1676], ["N", 0.3333, 0.1667, 0.1676], ["N", 0.5, 0.5, 0.1676], ["N", 0.6667, 0.8333, 0.1676], ["N", 0.5, 0.0, 0.1676], ["N", 0.6667, 0.3333, 0.1676], ["N", 0.8333, 0.6667, 0.1676], ["N", 0.8333, 0.1667, 0.1676], ["Ga", 0.0, 0.5, 0.2066], ["Ga", 0.1667, 0.8333, 0.2066], ["Ga", 0.0, 0.0, 0.2066], ["Ga", 0.1667, 0.3333, 0.2066], ["Ga", 0.3333, 0.6667, 0.2066], ["Ga", 0.3333, 0.1667, 0.2066], ["Ga", 0.5, 0.5, 0.2066], ["Ga", 0.6667, 0.8333, 0.2066], ["Ga", 0.5, 0.0, 0.2066], ["Ga", 0.6667, 0.3333, 0.2066], ["Ga", 0.8333, 0.6667, 0.2066], ["Ga", 0.8333, 0.1667, 0.2066], ["N", 0.1667, 0.6667, 0.2193], ["N", 0.3333, 1.0, 0.2193], ["N", 0.1667, 0.1667, 0.2193], ["N", 0.3333, 0.5, 0.2193], ["N", 0.5, 0.8333, 0.2193], ["N", 0.5, 0.3333, 0.2193], ["N", 0.6667, 0.6667, 0.2193], ["N", 0.8333, 1.0, 0.2193], ["N", 0.6667, 0.1667, 0.2193], ["N", 0.8333, 0.5, 0.2193], ["N", 0.0, 0.8333, 0.2193], ["N", 1.0, 0.3333, 0.2193], ["H", 0.3333, 1.0, 0.2396], ["H", 0.1667, 0.1667, 0.2396], ["H", 0.3333, 0.5, 0.2396], ["H", 0.5, 0.8333, 0.2396], ["H", 0.6667, 0.6667, 0.2396], ["H", 0.6667, 0.1667, 0.2396], ["H", 0.8333, 0.5, 0.2396], ["H", 0.0, 0.8333, 0.2396], ["H", 1.0, 0.3333, 0.2396], ["O", 0.0067, 0.5068, 0.596], ["O", 0.0514, 0.6198, 0.8464], ["O", 0.3423, 0.5074, 0.6862], ["N", 0.4466, 0.1881, 0.6946], ["O", 0.4795, 0.955, 0.6656], ["La", 0.2615, 0.5029, 0.6406], ["O", 0.6127, 0.7877, 0.9647], ["La", 0.6608, 0.1707, 0.6889], ["O", 0.1887, 0.8461, 0.9614], ["O", 0.4192, 0.7558, 0.858], ["N", 0.826, 0.6391, 0.6007], ["O", 0.2223, 0.9757, 0.6373], ["O", 0.9171, 0.3305, 0.7011], ["La", 0.1032, 0.3285, 0.807], ["O", 0.9362, 0.122, 0.7831], ["O", 0.6023, 0.9636, 0.7831], ["La", 0.7112, 0.1712, 0.809], ["La", 0.7645, 0.3943, 0.6115], ["La", 0.999, 0.6959, 0.9343], ["O", 0.2798, 0.3054, 0.7394], ["O", 0.2529, 0.7676, 0.7173], ["O", 0.0095, 0.6303, 0.7485], ["N", 0.7401, 0.5832, 0.8875], ["La", 0.3707, 0.5428, 0.7499], ["O", 0.3624, 0.9216, 0.9151], ["La", 0.8855, 0.9215, 0.6822], ["O", 0.5772, 0.5262, 0.7643], ["La", 0.2393, 0.1971, 0.8712], ["La", 0.4748, 0.7705, 0.812], ["O", 0.3239, 0.5191, 0.7956], ["La", 0.5771, 0.6319, 0.8663], ["O", 0.1418, 0.4977, 0.7366], ["O", 0.9863, 0.7791, 0.693], ["N", 0.7297, 0.444, 0.7194], ["O", 0.9923, 0.0773, 0.7205], ["N", 0.1456, 0.6456, 0.6507], ["La", 0.6787, 0.702, 0.6261], ["La", 0.2633, 0.9318, 0.6807], ["O", 0.6782, 0.6949, 0.6789], ["O", 0.6452, 0.1487, 0.7379], ["O", 0.0276, 0.5363, 0.9629], ["La", 0.0947, 0.7403, 0.6161], ["N", 0.1091, 0.9168, 0.9056], ["Be", 0.6723, 0.6682, 0.7812], ["La", 0.5015, 0.9831, 0.8738], ["N", 0.2942, 0.8091, 0.7918], ["N", 0.984, 0.9831, 0.9614], ["O", 0.307, 0.0567, 0.7579], ["La", 0.5021, 0.9136, 0.6199], ["La", 0.8563, 0.9065, 0.8116], ["O", 0.2339, 0.2089, 0.802], ["O", 0.808, 0.1405, 0.9602], ["La", 0.7923, 0.9286, 0.9389], ["La", 0.9948, 0.3466, 0.9385], ["La", 0.4085, 0.9157, 0.7518], ["O", 0.6361, 0.8374, 0.5946], ["O", 0.0515, 0.8576, 0.8108], ["La", 0.5406, 0.4133, 0.916], ["La", 0.9577, 0.1561, 0.6208], ["O", 0.8564, 0.9338, 0.6381], ["O", 0.0429, 0.1842, 0.9079], ["Be", 0.332, 0.9001, 0.9473], ["N", 0.7987, 0.8074, 0.7661], ["N", 0.1975, 0.3657, 0.9589], ["N", 0.416, 0.5441, 0.9054], ["N", 0.3764, 0.1776, 0.9076], ["O", 0.0943, 0.3347, 0.8526], ["O", 0.9219, 0.386, 0.7939], ["O", 0.5133, 0.773, 0.7362], ["O", 0.5364, 0.2251, 0.7997], ["La", 0.3354, 0.2149, 0.6208], ["O", 0.7917, 0.1823, 0.5961], ["La", 0.0456, 0.8344, 0.8641], ["La", 0.2018, 0.5532, 0.8751], ["O", 0.4728, 0.7198, 0.6394], ["La", 0.0585, 0.6582, 0.7985], ["Be", 0.1427, 0.6408, 0.7337], ["O", 0.0912, 0.2712, 0.657], ["La", 0.8803, 0.1286, 0.8717], ["N", 0.0123, 0.504, 0.9024], ["Be", 0.2781, 0.9999, 0.9074], ["La", 0.5603, 0.4338, 0.6782], ["La", 0.3913, 0.5997, 0.9472], ["La", 0.7458, 0.974, 0.7462], ["O", 0.7113, 0.9692, 0.6974], ["N", 0.3232, 0.8302, 0.584], ["N", 0.471, 0.9621, 0.9635], ["La", 0.6032, 0.1337, 0.9374], ["O", 0.7151, 0.2178, 0.8567], ["La", 0.117, 0.0913, 0.7584], ["N", 0.6394, 0.6681, 0.8141], ["La", 0.8422, 0.4587, 0.8693], ["La", 0.4947, 0.7624, 0.6881], ["La", 0.9502, 0.5423, 0.6805], ["Be", 0.6777, 0.5069, 0.9625], ["La", 0.1241, 0.3151, 0.7027], ["O", 0.6885, 0.0217, 0.9027], ["O", 0.8112, 0.6515, 0.9633], ["La", 0.299, 0.0263, 0.8084], ["O", 0.295, 0.0098, 0.8548], ["N", 0.6641, 0.356, 0.9579], ["La", 0.4982, 0.2725, 0.7398], ["N", 0.4962, 0.2221, 0.5873], ["O", 0.4347, 0.3999, 0.8533], ["N", 0.1782, 0.2801, 0.5991], ["O", 0.7059, 0.9796, 0.8362], ["O", 0.4704, 0.4415, 0.6362], ["La", 0.831, 0.6738, 0.732], ["La", 0.478, 0.4085, 0.8078], ["La", 0.8733, 0.3722, 0.745], ["O", 0.5277, 0.5003, 0.9627], ["O", 0.9956, 0.0149, 0.8534], ["N", 0.7425, 0.3936, 0.6564], ["La", 0.1755, 0.1431, 0.9401]]}, "structure_after_r2scan": {"lattice_angstrom": [[9.567, 5.524, 0.0], [-9.567, 5.524, 0.0], [0.0, 0.0, 50.295]], "sites_fractional": [["Ga", 0.9959, 0.4919, 0.5591], ["Ga", 0.1825, 0.8318, 0.5564], ["Ga", 0.0038, 0.999, 0.5524], ["Ga", 0.1682, 0.3257, 0.5635], ["Ga", 0.3288, 0.6854, 0.5587], ["Ga", 0.3498, 0.1736, 0.5581], ["Ga", 0.4986, 0.5067, 0.5516], ["Ga", 0.6619, 0.8358, 0.5593], ["Ga", 0.4805, 0.9875, 0.5583], ["Ga", 0.6358, 0.3105, 0.5572], ["Ga", 0.8316, 0.6554, 0.5638], ["Ga", 0.825, 0.1688, 0.5604], ["N", 0.1548, 0.6562, 0.5431], ["N", 0.3306, 0.0041, 0.5427], ["N", 0.1738, 0.1658, 0.5456], ["N", 0.3283, 0.5069, 0.5484], ["N", 0.5011, 0.8338, 0.5435], ["N", 0.4944, 0.3422, 0.5414], ["N", 0.672, 0.6715, 0.5466], ["N", 0.8349, 0.0019, 0.5469], ["N", 0.656, 0.1547, 0.5451], ["N", 0.8199, 0.4842, 0.5472], ["N", 0.0027, 0.8275, 0.5478], ["N", 0.0009, 0.3264, 0.5469], ["Ga", 0.1648, 0.6644, 0.5055], ["Ga", 0.3337, 0.0009, 0.5051], ["Ga", 0.1699, 0.1688, 0.5065], ["Ga", 0.3298, 0.5009, 0.5071], ["Ga", 0.5001, 0.8338, 0.5059], ["Ga", 0.4999, 0.3334, 0.5041], ["Ga", 0.6698, 0.6692, 0.5067], ["Ga", 0.8318, 0.0011, 0.5067], ["Ga", 0.6653, 0.1645, 0.5066], ["Ga", 0.8316, 0.4977, 0.5079], ["Ga", 0.0004, 0.8303, 0.5069], ["Ga", 0.0003, 0.3326, 0.5079], ["N", 0.0, 0.5, 0.4935], ["N", 0.1667, 0.8333, 0.4935], ["N", 0.0, 0.0, 0.4935], ["N", 0.1667, 0.3333, 0.4935], ["N", 0.3333, 0.6667, 0.4935], ["N", 0.3333, 0.1667, 0.4935], ["N", 0.5, 0.5, 0.4935], ["N", 0.6667, 0.8333, 0.4935], ["N", 0.5, 0.0, 0.4935], ["N", 0.6667, 0.3333, 0.4935], ["N", 0.8333, 0.6667, 0.4935], ["N", 0.8333, 0.1667, 0.4935], ["Ga", 0.0, 0.5, 0.4546], ["Ga", 0.1667, 0.8333, 0.4546], ["Ga", 0.0, 0.0, 0.4546], ["Ga", 0.1667, 0.3333, 0.4546], ["Ga", 0.3333, 0.6667, 0.4546], ["Ga", 0.3333, 0.1667, 0.4546], ["Ga", 0.5, 0.5, 0.4546], ["Ga", 0.6667, 0.8333, 0.4546], ["Ga", 0.5, 0.0, 0.4546], ["Ga", 0.6667, 0.3333, 0.4546], ["Ga", 0.8333, 0.6667, 0.4546], ["Ga", 0.8333, 0.1667, 0.4546], ["N", 0.1667, 0.6667, 0.4419], ["N", 0.3333, 1.0, 0.4419], ["N", 0.1667, 0.1667, 0.4419], ["N", 0.3333, 0.5, 0.4419], ["N", 0.5, 0.8333, 0.4419], ["N", 0.5, 0.3333, 0.4419], ["N", 0.6667, 0.6667, 0.4419], ["N", 0.8333, 1.0, 0.4419], ["N", 0.6667, 0.1667, 0.4419], ["N", 0.8333, 0.5, 0.4419], ["N", 0.0, 0.8333, 0.4419], ["N", 1.0, 0.3333, 0.4419], ["Ga", 0.1667, 0.6667, 0.4029], ["Ga", 0.3333, 1.0, 0.4029], ["Ga", 0.1667, 0.1667, 0.4029], ["Ga", 0.3333, 0.5, 0.4029], ["Ga", 0.5, 0.8333, 0.4029], ["Ga", 0.5, 0.3333, 0.4029], ["Ga", 0.6667, 0.6667, 0.4029], ["Ga", 0.8333, 1.0, 0.4029], ["Ga", 0.6667, 0.1667, 0.4029], ["Ga", 0.8333, 0.5, 0.4029], ["Ga", 0.0, 0.8333, 0.4029], ["Ga", 1.0, 0.3333, 0.4029], ["N", 0.0, 0.5, 0.3902], ["N", 0.1667, 0.8333, 0.3902], ["N", 0.0, 0.0, 0.3902], ["N", 0.1667, 0.3333, 0.3902], ["N", 0.3333, 0.6667, 0.3902], ["N", 0.3333, 0.1667, 0.3902], ["N", 0.5, 0.5, 0.3902], ["N", 0.6667, 0.8333, 0.3902], ["N", 0.5, 0.0, 0.3902], ["N", 0.6667, 0.3333, 0.3902], ["N", 0.8333, 0.6667, 0.3902], ["N", 0.8333, 0.1667, 0.3902], ["Ga", 0.0, 0.5, 0.3513], ["Ga", 0.1667, 0.8333, 0.3513], ["Ga", 0.0, 0.0, 0.3513], ["Ga", 0.1667, 0.3333, 0.3513], ["Ga", 0.3333, 0.6667, 0.3513], ["Ga", 0.3333, 0.1667, 0.3513], ["Ga", 0.5, 0.5, 0.3513], ["Ga", 0.6667, 0.8333, 0.3513], ["Ga", 0.5, 0.0, 0.3513], ["Ga", 0.6667, 0.3333, 0.3513], ["Ga", 0.8333, 0.6667, 0.3513], ["Ga", 0.8333, 0.1667, 0.3513], ["N", 0.1667, 0.6667, 0.3386], ["N", 0.3333, 1.0, 0.3386], ["N", 0.1667, 0.1667, 0.3386], ["N", 0.3333, 0.5, 0.3386], ["N", 0.5, 0.8333, 0.3386], ["N", 0.5, 0.3333, 0.3386], ["N", 0.6667, 0.6667, 0.3386], ["N", 0.8333, 1.0, 0.3386], ["N", 0.6667, 0.1667, 0.3386], ["N", 0.8333, 0.5, 0.3386], ["N", 0.0, 0.8333, 0.3386], ["N", 1.0, 0.3333, 0.3386], ["H", 0.3333, 1.0, 0.3183], ["H", 0.1667, 0.1667, 0.3183], ["H", 0.3333, 0.5, 0.3183], ["H", 0.5, 0.8333, 0.3183], ["H", 0.6667, 0.6667, 0.3183], ["H", 0.6667, 0.1667, 0.3183], ["H", 0.8333, 0.5, 0.3183], ["H", 0.0, 0.8333, 0.3183], ["H", 1.0, 0.3333, 0.3183], ["Ga", 0.0005, 0.5064, 0.9991], ["Ga", 0.1727, 0.8378, 0.9979], ["Ga", 0.9975, 0.9953, 0.997], ["Ga", 0.1707, 0.3402, 0.9953], ["Ga", 0.3352, 0.6709, 0.0082], ["Ga", 0.3344, 0.1681, 0.0071], ["Ga", 0.505, 0.501, 0.0003], ["Ga", 0.6624, 0.8282, 1.0], ["Ga", 0.5002, 0.9996, 0.9992], ["Ga", 0.6706, 0.3337, 0.9962], ["Ga", 0.837, 0.6704, 0.0004], ["Ga", 0.8302, 0.1629, 0.9985], ["N", 0.1683, 0.6712, 0.0133], ["N", 0.3334, 0.0005, 0.0135], ["N", 0.1659, 0.17, 0.0115], ["N", 0.3379, 0.5024, 0.0125], ["N", 0.5025, 0.8365, 0.0146], ["N", 0.5033, 0.3346, 0.013], ["N", 0.6686, 0.6665, 0.0136], ["N", 0.8315, 0.9975, 0.012], ["N", 0.667, 0.1685, 0.0119], ["N", 0.833, 0.5003, 0.0128], ["N", 0.0057, 0.8339, 0.0122], ["N", 0.0008, 0.3349, 0.0107], ["Ga", 0.1641, 0.6671, 0.0522], ["Ga", 0.3331, 0.9979, 0.0522], ["Ga", 0.1637, 0.1668, 0.0511], ["Ga", 0.3336, 0.4976, 0.0519], ["Ga", 0.5028, 0.836, 0.0528], ["Ga", 0.5032, 0.3352, 0.052], ["Ga", 0.6676, 0.6673, 0.0517], ["Ga", 0.8332, 0.0001, 0.0507], ["Ga", 0.6675, 0.1682, 0.0506], ["Ga", 0.8327, 0.4996, 0.051], ["Ga", 0.0007, 0.8335, 0.0508], ["Ga", 0.9996, 0.3331, 0.05], ["N", 0.0, 0.5, 0.0644], ["N", 0.1667, 0.8333, 0.0644], ["N", 0.0, 0.0, 0.0644], ["N", 0.1667, 0.3333, 0.0644], ["N", 0.3333, 0.6667, 0.0644], ["N", 0.3333, 0.1667, 0.0644], ["N", 0.5, 0.5, 0.0644], ["N", 0.6667, 0.8333, 0.0644], ["N", 0.5, 0.0, 0.0644], ["N", 0.6667, 0.3333, 0.0644], ["N", 0.8333, 0.6667, 0.0644], ["N", 0.8333, 0.1667, 0.0644], ["Ga", 0.0, 0.5, 0.1033], ["Ga", 0.1667, 0.8333, 0.1033], ["Ga", 0.0, 0.0, 0.1033], ["Ga", 0.1667, 0.3333, 0.1033], ["Ga", 0.3333, 0.6667, 0.1033], ["Ga", 0.3333, 0.1667, 0.1033], ["Ga", 0.5, 0.5, 0.1033], ["Ga", 0.6667, 0.8333, 0.1033], ["Ga", 0.5, 0.0, 0.1033], ["Ga", 0.6667, 0.3333, 0.1033], ["Ga", 0.8333, 0.6667, 0.1033], ["Ga", 0.8333, 0.1667, 0.1033], ["N", 0.1667, 0.6667, 0.116], ["N", 0.3333, 1.0, 0.116], ["N", 0.1667, 0.1667, 0.116], ["N", 0.3333, 0.5, 0.116], ["N", 0.5, 0.8333, 0.116], ["N", 0.5, 0.3333, 0.116], ["N", 0.6667, 0.6667, 0.116], ["N", 0.8333, 1.0, 0.116], ["N", 0.6667, 0.1667, 0.116], ["N", 0.8333, 0.5, 0.116], ["N", 0.0, 0.8333, 0.116], ["N", 1.0, 0.3333, 0.116], ["Ga", 0.1667, 0.6667, 0.1549], ["Ga", 0.3333, 1.0, 0.1549], ["Ga", 0.1667, 0.1667, 0.1549], ["Ga", 0.3333, 0.5, 0.1549], ["Ga", 0.5, 0.8333, 0.1549], ["Ga", 0.5, 0.3333, 0.1549], ["Ga", 0.6667, 0.6667, 0.1549], ["Ga", 0.8333, 1.0, 0.1549], ["Ga", 0.6667, 0.1667, 0.1549], ["Ga", 0.8333, 0.5, 0.1549], ["Ga", 0.0, 0.8333, 0.1549], ["Ga", 1.0, 0.3333, 0.1549], ["N", 0.0, 0.5, 0.1676], ["N", 0.1667, 0.8333, 0.1676], ["N", 0.0, 0.0, 0.1676], ["N", 0.1667, 0.3333, 0.1676], ["N", 0.3333, 0.6667, 0.1676], ["N", 0.3333, 0.1667, 0.1676], ["N", 0.5, 0.5, 0.1676], ["N", 0.6667, 0.8333, 0.1676], ["N", 0.5, 0.0, 0.1676], ["N", 0.6667, 0.3333, 0.1676], ["N", 0.8333, 0.6667, 0.1676], ["N", 0.8333, 0.1667, 0.1676], ["Ga", 0.0, 0.5, 0.2066], ["Ga", 0.1667, 0.8333, 0.2066], ["Ga", 0.0, 0.0, 0.2066], ["Ga", 0.1667, 0.3333, 0.2066], ["Ga", 0.3333, 0.6667, 0.2066], ["Ga", 0.3333, 0.1667, 0.2066], ["Ga", 0.5, 0.5, 0.2066], ["Ga", 0.6667, 0.8333, 0.2066], ["Ga", 0.5, 0.0, 0.2066], ["Ga", 0.6667, 0.3333, 0.2066], ["Ga", 0.8333, 0.6667, 0.2066], ["Ga", 0.8333, 0.1667, 0.2066], ["N", 0.1667, 0.6667, 0.2193], ["N", 0.3333, 1.0, 0.2193], ["N", 0.1667, 0.1667, 0.2193], ["N", 0.3333, 0.5, 0.2193], ["N", 0.5, 0.8333, 0.2193], ["N", 0.5, 0.3333, 0.2193], ["N", 0.6667, 0.6667, 0.2193], ["N", 0.8333, 1.0, 0.2193], ["N", 0.6667, 0.1667, 0.2193], ["N", 0.8333, 0.5, 0.2193], ["N", 0.0, 0.8333, 0.2193], ["N", 1.0, 0.3333, 0.2193], ["H", 0.3333, 1.0, 0.2396], ["H", 0.1667, 0.1667, 0.2396], ["H", 0.3333, 0.5, 0.2396], ["H", 0.5, 0.8333, 0.2396], ["H", 0.6667, 0.6667, 0.2396], ["H", 0.6667, 0.1667, 0.2396], ["H", 0.8333, 0.5, 0.2396], ["H", 0.0, 0.8333, 0.2396], ["H", 1.0, 0.3333, 0.2396], ["O", 0.009, 0.5059, 0.5954], ["O", 0.0735, 0.6306, 0.8458], ["O", 0.3847, 0.5089, 0.6882], ["N", 0.4748, 0.1986, 0.6963], ["O", 0.5093, 0.9628, 0.6692], ["La", 0.2995, 0.503, 0.6427], ["O", 0.6199, 0.7962, 0.9646], ["La", 0.694, 0.1833, 0.6909], ["O", 0.1969, 0.8467, 0.9613], ["O", 0.44, 0.7629, 0.8578], ["N", 0.8314, 0.6412, 0.6008], ["O", 0.2851, 0.9735, 0.6366], ["O", 0.9544, 0.3366, 0.7014], ["La", 0.1449, 0.3401, 0.8079], ["O", 0.9846, 0.1355, 0.7833], ["O", 0.6475, 0.9766, 0.7843], ["La", 0.7467, 0.1912, 0.8089], ["La", 0.766, 0.395, 0.6122], ["La", 0.0, 0.7121, 0.9341], ["O", 0.3031, 0.3106, 0.7438], ["O", 0.2938, 0.7851, 0.7182], ["O", 0.045, 0.645, 0.7471], ["N", 0.8132, 0.6555, 0.8873], ["La", 0.4058, 0.5535, 0.7518], ["O", 0.3762, 0.9296, 0.9147], ["La", 0.9243, 0.9367, 0.6805], ["O", 0.6148, 0.5387, 0.7652], ["La", 0.2849, 0.2157, 0.8654], ["La", 0.5112, 0.7823, 0.8128], ["O", 0.3659, 0.5275, 0.7978], ["La", 0.6257, 0.6683, 0.8678], ["O", 0.1815, 0.5142, 0.7367], ["O", 0.0291, 0.7963, 0.69], ["N", 0.7626, 0.4538, 0.7196], ["O", 0.0334, 0.0766, 0.7201], ["N", 0.1708, 0.6289, 0.6492], ["La", 0.7032, 0.7244, 0.6255], ["La", 0.2988, 0.9507, 0.684], ["O", 0.7162, 0.7105, 0.6781], ["O", 0.6823, 0.1625, 0.7397], ["O", 0.0209, 0.545, 0.9637], ["La", 0.1079, 0.7285, 0.6176], ["N", 0.1362, 0.9428, 0.9057], ["Be", 0.7146, 0.682, 0.7811], ["La", 0.5266, 0.9907, 0.8724], ["N", 0.3294, 0.8191, 0.7925], ["N", 0.9927, 0.9808, 0.9606], ["O", 0.3422, 0.0685, 0.7589], ["La", 0.4854, 0.9103, 0.6238], ["La", 0.8889, 0.9213, 0.812], ["O", 0.2871, 0.2323, 0.8149], ["O", 0.812, 0.1498, 0.9615], ["La", 0.8008, 0.9486, 0.9381], ["La", 0.9978, 0.3577, 0.9395], ["La", 0.4487, 0.9297, 0.7532], ["O", 0.6324, 0.8383, 0.5948], ["O", 0.0907, 0.8834, 0.8083], ["La", 0.5523, 0.4212, 0.9138], ["La", 0.9768, 0.1822, 0.6233], ["O", 0.8925, 0.9552, 0.6355], ["O", 0.0077, 0.1679, 0.9135], ["Be", 0.34, 0.9069, 0.9464], ["N", 0.8407, 0.8197, 0.7655], ["N", 0.2014, 0.3736, 0.9587], ["N", 0.4428, 0.5616, 0.9053], ["N", 0.4054, 0.1938, 0.9084], ["O", 0.1398, 0.3489, 0.854], ["O", 0.9569, 0.3984, 0.7937], ["O", 0.5522, 0.7839, 0.7377], ["O", 0.5752, 0.2438, 0.7975], ["La", 0.343, 0.2087, 0.6224], ["O", 0.8024, 0.1881, 0.5965], ["La", 0.0543, 0.8472, 0.8666], ["La", 0.2249, 0.5691, 0.875], ["O", 0.4939, 0.7249, 0.6419], ["La", 0.09, 0.6757, 0.7988], ["Be", 0.1813, 0.6563, 0.7338], ["O", 0.1379, 0.2568, 0.6591], ["La", 0.9044, 0.145, 0.872], ["N", 0.0278, 0.5136, 0.9017], ["Be", 0.3048, 0.0187, 0.9065], ["La", 0.5888, 0.4408, 0.6787], ["La", 0.4035, 0.6092, 0.9463], ["La", 0.784, 0.9849, 0.7465], ["O", 0.7507, 0.9818, 0.6981], ["N", 0.3206, 0.8259, 0.5842], ["N", 0.4778, 0.9754, 0.9634], ["La", 0.6056, 0.1437, 0.9364], ["O", 0.7548, 0.241, 0.855], ["La", 0.1405, 0.0798, 0.7585], ["N", 0.6831, 0.6859, 0.8143], ["La", 0.8665, 0.4823, 0.8691], ["La", 0.533, 0.7736, 0.6899], ["La", 0.9836, 0.5458, 0.6805], ["Be", 0.6774, 0.5086, 0.9625], ["La", 0.1633, 0.3198, 0.7047], ["O", 0.702, 0.0345, 0.9023], ["O", 0.811, 0.6511, 0.9638], ["La", 0.336, 0.0395, 0.809], ["O", 0.3375, 0.0332, 0.8551], ["N", 0.6654, 0.3585, 0.9587], ["La", 0.5348, 0.288, 0.7427], ["N", 0.4959, 0.2148, 0.5872], ["O", 0.512, 0.4239, 0.8583], ["N", 0.1879, 0.2817, 0.599], ["O", 0.72, 0.9812, 0.8391], ["O", 0.4971, 0.4357, 0.636], ["La", 0.8655, 0.6866, 0.7305], ["La", 0.5276, 0.4316, 0.8104], ["La", 0.9138, 0.3892, 0.7453], ["O", 0.5304, 0.5027, 0.963], ["O", 0.0176, 0.0308, 0.8532], ["N", 0.7743, 0.3943, 0.6567], ["La", 0.176, 0.1452, 0.9371]]}, "definitions": "The barrier for holes is the channel's valence edge less the insulator's, and that for electrons is the insulator's conduction edge less the channel's. By our own rule, the glass's valence edge passes over one filled level for every 20 anions, which in oxides usually puts it 0.2 to 0.7 eV under the highest, and with nitrogen can put it further. Its conduction edge passes over up to as many empty levels that are spread over fewer than ten atoms.", "run_times": ["r²SCAN and HSE06 on the channel's crystal (4 atoms): 11 s on 16 vCPUs (Intel Xeon).", "melt, quench and vibrations of the glass with PET-MAD, 6 runs (95 atoms): 793 to 861 s each on 4 vCPUs (Intel Xeon).", "r²SCAN relaxation of the glass in the DFT code, 6 runs (95 atoms): 405 to 905 s each on 16 vCPUs (Intel Xeon).", "levels of the glass in the DFT code, once with HSE06 and twice with dielectric-dependent PBE0, 6 runs (95 atoms): 478 to 584 s each on 16 vCPUs (Intel Xeon).", "melt and quench of the insulator on the channel with PET-MAD, 10 runs (282 atoms): 1,206 to 2,234 s each on 16 vCPUs (AMD EPYC).", "r²SCAN relaxation of the stack in the DFT code, 10 runs (372 atoms): 878 to 3,690 s each on 16 vCPUs (Intel Xeon)."]}